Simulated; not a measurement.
{"series": "Binding of SO₄²⁻, to give Zn(II) with n × sulfate, at a net charge of +2 − 2n", "what_changes": "the number of ligands, n", "about": "These values are gathered from the members' own records, and the series may have further members that aren't given here. A pair of members is compared in the methods that have both. The methods disagree on it if two put it in opposite orders, each by more than any stated margin, and it's otherwise too close to tell if one is within that margin. Signs are counted likewise. A percentage is null where the mean size is within the margin. Agreement between methods doesn't show that they're right.", "quantities": [{"quantity": "log₁₀ K of binding, with 12 outer waters", "methods_and_checks": ["Single points in def2-TZVPD and SMD water, with any CCSD(T) in a local approximation (DLPNO) and near its basis limit, on B3LYP-D4's structures and vibrations of the lowest forms that a learned potential proposed, at 25 °C. Any CCSD(T) has ωB97M-V's outer waters. All methods share their arrangements, which scatter by about 6 kJ/mol a solute, so small differences between members may be chance. Against 553 binding constants that were measured, or follow from measured constants, ωB97M-V's values with 12 outer waters were 2.5 powers of ten off on average (50% of their mean size), with a mean error of +1.8. The other methods' average misses were: PBE0-D3(BJ) 3.3, r²SCAN-D4 2.9, CCSD(T) 2.5 (on 131). Between like-charged cases that differ only in the ion or the ligand, the 2741 changes were off by 67% of their measured mean size, and 92% of the 1754 of a power of ten or more had the right sign. Within one oxidation state, the 2708 changes were off by 67% of their measured mean size, and 92% of the 1736 of a power of ten or more had the right sign. The check of ωB97M-V, whose marks were 2 powers of ten, 50% and 85%, was missed."], "members": [{"member": "n = 1", "note": "[Zn(H₂O)₆]²⁺ + SO₄²⁻ ⇌ [Zn(SO₄)(H₂O)₅] + H₂O.", "ωB97M-V": 3.3, "PBE0-D3(BJ)": 5.1, "r²SCAN-D4": 4.4, "CCSD(T)": 4.2}, {"member": "n = 2", "note": "[Zn(SO₄)(H₂O)₅] + SO₄²⁻ ⇌ [Zn(SO₄)₂(H₂O)₄]²⁻ + H₂O.", "ωB97M-V": 1.5, "PBE0-D3(BJ)": 2.0, "r²SCAN-D4": 1.3}], "agreement": {"margin": 0.5, "all methods": {"on_each_member's_sign": {"agree": 2, "disagree": 0}, "on_each_pair's_order": {"agree": 1, "disagree": 0}}, "PBE0-D3(BJ) against ωB97M-V": {"on_each_member's_sign": {"agree": 2, "disagree": 0}, "on_each_pair's_order": {"agree": 1, "disagree": 0}, "mean_difference": 1.15, "mean_absolute_difference_as_percent_of_the_mean_size": 47.9, "mean_absolute_difference_in_changes_between_members_as_percent_of_their_mean_size": 72.2}, "r²SCAN-D4 against ωB97M-V": {"on_each_member's_sign": {"agree": 2, "disagree": 0}, "on_each_pair's_order": {"agree": 1, "disagree": 0}, "mean_difference": 0.45, "mean_absolute_difference_as_percent_of_the_mean_size": 27.1, "mean_absolute_difference_in_changes_between_members_as_percent_of_their_mean_size": 72.2}}}, {"quantity": "log₁₀ K of binding, with no outer waters", "methods_and_checks": ["Single points in def2-TZVPD and SMD water, with any CCSD(T) in a local approximation (DLPNO) and near its basis limit, on B3LYP-D4's structures and vibrations of the lowest forms that a learned potential proposed, at 25 °C. Each species' form was chosen by ωB97M-V, allowing for outer waters, and so needn't be its lowest without them, or in another method. Against 553 binding constants that were measured, or follow from measured constants, ωB97M-V's values with no outer waters were 9.3 powers of ten off on average (185% of their mean size), with a mean error of +9.3. The other methods' average misses were: PBE0-D3(BJ) 10.0, r²SCAN-D4 10.1, LC-ωPBE-D3(BJ) 10.4, CCSD(T) 9.1 (on 188). Between like-charged cases that differ only in the ion or the ligand, the 2741 changes were off by 121% of their measured mean size, and 93% of the 1754 of a power of ten or more had the right sign. Within one oxidation state, the 2708 changes were off by 120% of their measured mean size, and 93% of the 1736 of a power of ten or more had the right sign. The check of ωB97M-V, whose marks were 2 powers of ten, 50% and 85%, was missed."], "members": [{"member": "n = 1", "note": "[Zn(H₂O)₆]²⁺ + SO₄²⁻ ⇌ [Zn(SO₄)(H₂O)₅] + H₂O.", "ωB97M-V": 9.4, "PBE0-D3(BJ)": 10.2, "r²SCAN-D4": 10.8, "LC-ωPBE-D3(BJ)": 9.5, "CCSD(T)": 10.3}, {"member": "n = 2", "note": "[Zn(SO₄)(H₂O)₅] + SO₄²⁻ ⇌ [Zn(SO₄)₂(H₂O)₄]²⁻ + H₂O.", "ωB97M-V": 7.0, "PBE0-D3(BJ)": 7.8, "r²SCAN-D4": 8.3, "LC-ωPBE-D3(BJ)": 7.1}], "agreement": {"margin": 0.5, "all methods": {"on_each_member's_sign": {"agree": 2, "disagree": 0}, "on_each_pair's_order": {"agree": 1, "disagree": 0}}, "PBE0-D3(BJ) against ωB97M-V": {"on_each_member's_sign": {"agree": 2, "disagree": 0}, "on_each_pair's_order": {"agree": 1, "disagree": 0}, "mean_difference": 0.8, "mean_absolute_difference_as_percent_of_the_mean_size": 9.8, "mean_absolute_difference_in_changes_between_members_as_percent_of_their_mean_size": 0.0}, "r²SCAN-D4 against ωB97M-V": {"on_each_member's_sign": {"agree": 2, "disagree": 0}, "on_each_pair's_order": {"agree": 1, "disagree": 0}, "mean_difference": 1.35, "mean_absolute_difference_as_percent_of_the_mean_size": 16.5, "mean_absolute_difference_in_changes_between_members_as_percent_of_their_mean_size": 4.2}, "LC-ωPBE-D3(BJ) against ωB97M-V": {"on_each_member's_sign": {"agree": 2, "disagree": 0}, "on_each_pair's_order": {"agree": 1, "disagree": 0}, "mean_difference": 0.1, "mean_absolute_difference_as_percent_of_the_mean_size": 1.2, "mean_absolute_difference_in_changes_between_members_as_percent_of_their_mean_size": 0.0}}}, {"quantity": "the product's shortest bond from the centre to that ligand, in Å", "methods_and_checks": ["B3LYP-D4 in C-PCM water, with no outer waters. Each species' form was chosen by ωB97M-V, allowing for outer waters, and so needn't be its lowest without them, or in another method."], "members": [{"member": "n = 1", "note": "In [Zn(SO₄)(H₂O)₅].", "B3LYP-D4": 2.07}, {"member": "n = 2", "note": "In [Zn(SO₄)₂(H₂O)₄]²⁻.", "B3LYP-D4": 2.087}]}]}